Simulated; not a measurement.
{"formula": "TaSi2", "space_group": "P6_422", "property": "relaxed structure and ground state", "method": {"name": "BEEF-vdW", "program": "VASP 6.6.1", "in_general": "The crystal is relaxed with density functional theory in VASP, a plane-wave PAW code, using BEEF-vdW, a nonlocal van der Waals functional that was trained on molecules, solids and surfaces, with spin. DFT starts from a learned potential's guess (PET-MAD or PET-OMat) where that lies near the starting structure, and from the starting structure too where the guess goes far. A few collinear magnetic orders are tried wherever a moment survives, and the relaxation keeps the starting symmetry unless such an order lowers it. All this is at 0 K, for perfectly ordered crystals, without zero-point energy, spin–orbit coupling or a Hubbard U. VASP gives the energies, forces and stresses, and our own optimiser moves the atoms and the cell, with the stress corrected for the finite cutoff."}, "values": {"volume_Å3_per_atom": 14.58, "density_g_per_cm3": 9.0, "formation_energy_eV_per_atom": -0.454, "band_gap_eV": 0.0, "magnetic_order": "none"}, "structure": {"cell": {"a": 4.795, "c": 6.591}, "sites": [["Ta", "3c", 0.5, 0, 0], ["Si", "6i", 0.1587, 0.3174, 0]], "relaxed_in": "BEEF-vdW", "starting_structure": "a measured one from the Crystallography Open Database", "before_relaxation": {"space_group": "P6_422", "cell": {"a": 4.784, "c": 6.57}, "sites": [["Ta", "3c", 0.5, 0, 0], ["Si", "6i", 0.159, 0.318, 0]]}}, "measured": ["Measured at an unlisted temperature: a = 4.784 Å and c = 6.570 Å (Materials Research Society Symposia Proceedings 646 N4.3.1, 2001; COD 1532207). The relaxed volume is 0.8% larger. In the measured cell, the relaxed fractional coordinates put every atom within 0.01 Å of its measured place."], "notes_on_the_results": {"notes": ["Relaxed TaSi₂: space group P6_422, 9 atoms in the primitive cell, 14.58 Å³ per atom, 9.00 g/cm³", "Neighbours: Ta has 10 Si (4 at 2.62, 4 at 2.74 and 2 at 2.83 Å) and 4 Ta at 3.25 Å. Si has 5 Si (2 at 2.56, 1 at 2.64 and 2 at 2.84 Å) and 5 Ta (2 at 2.62, 2 at 2.74 and 1 at 2.83 Å).", "Formation energy: −0.454 eV per atom, from bcc Ta (space group Im-3m) and Si (space group Fd-3m).", "Magnetism: no moments. No lower state came from starting with parallel spins.", "Band gap (BEEF-vdW): none, so it is a metal. The density of states at the Fermi level, averaged over about 0.1 eV, is 0.35 per eV per atom."]}, "run_times": {"this_calculation": ["VASP, BEEF-vdW single point, 4 runs (9 atoms): from 22 s (48 k-points, spin-polarised, light settings) to 41 s (486 k-points) on 16 vCPUs (AMD EPYC), summing to 2.1 min.", "The learned potential PET-OMat, finite-difference Hessian to precondition DFT's relaxation, 2 runs (9 atoms): 11 to 12 s each on 4 vCPUs (AMD EPYC).", "VASP, BEEF-vdW relaxation, 2 runs (9 atoms): 88 s (180 k-points, 4 steps) and 2.3 min (486 k-points, 3 steps) on 16 vCPUs (AMD EPYC).", "VASP, BEEF-vdW single point with band energies (9 atoms, 384 k-points, bands at 100 k-points): 85 s on 16 vCPUs (AMD EPYC).", "Together these used 2.0 vCPU-hours."]}}